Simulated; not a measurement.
{"formula": "Rb3(CO3)F", "space_group": "R-3c", "property": "spin–orbit splittings at the band edges", "method": {"name": "r²SCAN with spin–orbit coupling", "program": "dft", "known_error": "In our tests on 11 semiconductors with no atom heavier than tellurium, r²SCAN's split-off energies were typically 5% under the measured ones (in Carrier and Wei, arXiv:cond-mat/0403409), while its gaps are usually too narrow, and its spin splittings have had only one test against measurement (Sakano et al., arXiv:1205.3005)."}, "notes": ["The bands, and so the gap, were made self-consistent with spin–orbit coupling, with no atom moved.", "The crystal has an inversion, which with time reversal keeps every level twofold, so no band's spins are split.", "The remaining notes are on the crystal's structure and ground state.", "The gap in r²SCAN is typically 20 to 30% too narrow, by our tests."], "values": {"r²SCAN_gap_without_the_coupling_eV": 4.24, "r²SCAN_gap_with_the_coupling_eV": 4.25, "valence_top_at": "Γ", "conduction_bottom_at": "Γ", "valence_spin_splitting_meV": 0, "valence_spin_splitting_coefficient_α_eV_Å": 0, "conduction_spin_splitting_meV": 0, "conduction_spin_splitting_coefficient_α_eV_Å": 0}, "structure": {"cell": {"a": 7.809, "c": 17.018}, "sites": [["Rb", "18e", 0.4283, 0, 0.25], ["C", "6a", 0, 0, 0.25], ["O", "18e", 0.8339, 0, 0.25], ["F", "6b", 0, 0, 0]], "relaxed_in": "r²SCAN", "starting_structure": "a measured one from the Crystallography Open Database"}, "ground_state": {"method": "r²SCAN", "program": "dft", "energy_above_hull_meV_per_atom": 6, "magnetic_order": "none"}, "notes_on_the_results": {"notes": ["Without the coupling, neither edge is a threefold level that lies clear of the other bands, so no split-off energy is given."]}, "run_times": {"this_property": ["r²SCAN+SOC single point with band energies (16 atoms, 50 k-points, with a search for the band edges over many further k-points): 11 s on 16 vCPUs (AMD EPYC)."]}}